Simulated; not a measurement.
{"title": "Selective deposition: H₂ [hydrogen] on what MoCl₅ [molybdenum pentachloride] leaves on hydroxylated monoclinic ZrO₂(-111), with 4.5 bridging OH per nm²", "notation": "A star marks what is bound to the surface. Where an atom is called the face's, it may be the fragment's.", "series": [{"series": "Selective deposition: H₂ [hydrogen] on what MoCl₅ [molybdenum pentachloride] leaves on each surface", "what_changes": "the surface"}, {"series": "Selective deposition: H₂ [hydrogen] on what each precursor leaves on hydroxylated monoclinic ZrO₂(-111), with 4.5 bridging OH per nm²", "what_changes": "the precursor"}, {"series": "Selective deposition: each co-reactant on what MoCl₅ [molybdenum pentachloride] leaves on hydroxylated monoclinic ZrO₂(-111), with 4.5 bridging OH per nm²", "what_changes": "the co-reactant"}], "method": {"slab": "The slab was cut from the bulk crystal, with 3 trilayers, of which the lowest is held. Water was split on it, at places that were sought with the learned potential PET-MAD and ranked in r²SCAN+rVV10. Its back has the same ending, which is held too. It carries the product of the fastest first reaction that was found, MoCl₅ → MoCl₄* + Cl*, with one of the face's O pulled off it and onto the Mo in the product's settled form. For this record DFT relaxed all but the 45 held atoms of the slab's 132 (MoZr₃₆H₁₂O₇₈Cl₅), in a periodic cell of 11.97 by 12.18 Å at 114° (1.33 nm²) that is 30 Å high.", "dft": "Plane-wave PAW DFT, with a cutoff of 540 eV (around which the plane waves fade out), the Γ point alone, Gaussian smearing of 0.01 eV and a dipole correction. Each gas is one molecule in a box, at the same cutoff. Structures were converged on r²SCAN+rVV10's own forces, to 0.03 eV/Å unless a doubt says otherwise, by our optimiser, in which a learned potential only chooses the next point. Each energy is then a single point with a search for lower electronic states, magnetic ones included. The values in HSE06-D3(BJ), optB88-vdW, rev-vdW-DF2 and ωB97M-V are such single points on r²SCAN+rVV10's structures, and not those methods' own minima or saddles. ωB97M-V was run only where r²SCAN+rVV10 gives the slab a gap of over 1.2 eV in all the states concerned.", "search_for_poses": "The bound state is the lowest unreacted one that the searches for reactions met, so only places near the reacting sites were tried.", "search_for_reactions": "The sorts of reaction were chosen by rule, from the molecule's groups and the face's sites. Each was searched with the potential PET-MAD (PET-MAD-S 1.6, learned from r²SCAN without spin), with D3(BJ) added, from many docked starts at a few sites of each kind, by climbing from half-made bonds and by driving them. A second search with a learned potential proposed further paths. DFT followed the likeliest paths of the likeliest sorts, going by their tops and by how firmly their products are held. A product is its own path's, and a lower one may lie at another site. A saddle has a negative curvature in DFT, and was followed down on both sides. No barrier was searched for between the gas, the bound state and a path's own start. A lower path, or another reaction altogether, may exist.", "warnings": "The optimiser's points go through the program's interface for dynamics, which can warn of a trajectory's energy whenever the search jumps to an unrelated structure. A real change of electronic state at a given structure shows against its single point, and is then listed as a doubt.", "states": "All of these are r²SCAN+rVV10's, unless a key names another method. An atom's number is its place in the cell, and a bonded neighbour is any atom within about 1.3 times the sum of the covalent radii, which at a saddle can be a mere contact. Energies count from the surface before the step, with any arriving gas far away. An imaginary wavenumber is from DFT's curvature along a direction that the optimiser's model gave, so its size is a lower limit. Atoms' moments are Hirshfeld's. A slab's gap and edges are those of the whole thin slab at its k-points, surface states and underside included, so they aren't the material's own. Where a molecule has no bound empty level, its LUMO is a state of its box. The dipole is the whole cell's, and is positive where its positive end is on top. Positions are those of the molecule and the atoms that hold it, with the vacuum along +z."}, "known_errors": ["This method's transition states missed our check against measurements: r²SCAN+rVV10 put 18 of 19, mostly of small molecules on silicon and metals, lower against the gas than experiments do, and was off by 0.38 eV on average (76% of their mean size, or 3.7 decades in a rate at 250 °C), and rev-vdW-DF2 by 0.30 eV (59%). A second check judged r²SCAN+rVV10's mean errors by pass marks that we fixed beforehand. Its measurements are mostly of small molecules, and its desorptions mostly of weakly bound ones, near 200 K. The 55 free-energy barriers to desorption from metals were 22% off, mostly too high, which passes, but is no better than guessing one value for all (rev-vdW-DF2 was 30% off, mostly too low, and misses). Without Au and Ag r²SCAN+rVV10's error is 32%, which would miss. The 31 on bare oxides and graphite were 18% off, which passes (rev-vdW-DF2 was 29% off, and misses). The 20 prefactors of desorption were 1.5 decades off, mostly too high, which only just passes, but is no better than guessing one value for all. The 16 free-energy barriers to a first reaction on metals were 26% off, mostly too low, which misses (rev-vdW-DF2 was 26% off, mostly too low, and misses). The 14 free-energy barriers to a layer's decomposition on metals were 51% off, mostly too high, which misses, and is no better than guessing one value for all (rev-vdW-DF2 was 50% off, and misses). The worst was four times too high, in a perfect layer that left its fragments no free site, and 3 more layers gave no value. The 10 chances that a precursor reacts at a collision were 4.2 decades off, too high in 8, which misses, and is no better than guessing one value for all (rev-vdW-DF2 was 4.0 decades off, too high in 8, and misses). About half of those references are our estimates from the dose that saturates a face, whereas the calculation is for its best site. The 12 chances that H₂ or CH₄ reacts at a collision with a metal were 1.6 decades off, too high in 12, which passes (rev-vdW-DF2 was 1.0 decades off, too high in 10, and passes). The 43 full layers' densities were 27% off, which misses. On metals the outcome was right for 42 of 43 molecules that react on heating, and 18 of 27 that leave whole, which misses. Another 5 of its slowest cases hadn't ended. No rate was checked for a precursor of Mo, Ru or Hf, on a native oxide, or for any precursor on a layer.", "In r²SCAN+rVV10, 39 bound states moved by 0.02 eV on average (1% of the binding), and by 0.2 eV at most. The tops of 34 fastest reactions moved by 0.11 eV (11% of the barrier): four were lower by 0.1 to 0.5 eV, and three were higher, the worst by 0.8 and 1.2 eV. Once a slower reaction's top fell by 0.5 eV, which made it the fastest. Both searches share their potentials and their rules for sites, so they can miss the same path.", "Outside the rates, energies are electronic ones, extrapolated to no smearing, with no zero-point, thermal or entropy terms and no spin–orbit coupling. They hold for this slab and coverage, and the slab's size wasn't varied for this case.", "The face is one ideal slab, without steps, defects or impurities other than any that its description names, and it carries one such molecule in each cell.", "These are calculated steps on ideal slabs, and no forecast of whether or where a film grows, even where the methods agree. A rule that we built on such steps called 22 of 50 published cases of selective deposition rightly (44%), where always saying “no selectivity” gets 25."], "doubts": ["The fragment is taken as given. By r²SCAN+rVV10 at 250 °C and 10 Pa it forms at 10^4.1 s⁻¹ for each site, and falls back at 10^3.7 s⁻¹. That first reaction has doubts of its own.", "Some of these results are doubtful; see the notes after them."], "binding": {"value": {"quantity": "adsorption energy, which is negative where it binds. With its sign turned it's the barrier to desorption, if none lies in the way of adsorption", "eV": {"r²SCAN+rVV10": -0.19, "HSE06-D3(BJ)": -0.19, "optB88-vdW": -0.17, "rev-vdW-DF2": -0.14, "ωB97M-V": -0.2}, "agreement": "The slab's 5 methods with dispersion agree on the sign, and span 0.06 eV, or 32% of r²SCAN+rVV10's value."}, "held_by": "no bond or hydrogen bond, going by distances", "shortest_distances_Å": {"its H to the face's Zr": 2.62}, "states": {"the surface alone": {"bonded_neighbours_Å": {"Zr105": "O84 2.08, O112 2.10, O108 2.16, O85 2.17, O115 2.18, O110 2.23, O118 2.41"}, "bader_charges_e": {"Zr105": 2.72}, "moments_muB": {"cell": 1.0, "Mo127": 0.78, "Cl130": 0.13}, "gap_eV": {"r²SCAN+rVV10": 1.62, "HSE06-D3(BJ)": 2.89}, "band_edges_from_the_vacuum_eV": {"r²SCAN+rVV10": {"highest_filled": -6.52, "lowest_empty": -4.89}, "HSE06-D3(BJ)": {"highest_filled": -7.38, "lowest_empty": -4.5}}, "dipole_e_Å": -1.03}, "the free molecule": {"bonded_neighbours_Å": {"H133": "H134 0.74", "H134": "H133 0.74"}, "bader_charges_e": {"H133": 0.0, "H134": 0.0}, "homo_lumo_gap_eV": {"r²SCAN+rVV10": 10.91, "HSE06-D3(BJ)": 11.49}}, "the bound molecule": {"bonded_neighbours_Å": {"Zr105": "O84 2.09, O112 2.10, O108 2.16, O85 2.18, O115 2.19, O110 2.23, O118 2.43", "H133": "H134 0.75", "H134": "H133 0.75"}, "bader_charges_e": {"Zr105": 2.72, "H133": -0.04, "H134": 0.05, "sum over the atoms from the gas": 0.01}, "moments_muB": {"cell": 1.0, "Mo127": 0.79, "Cl130": 0.13}, "gap_eV": {"r²SCAN+rVV10": 1.63, "HSE06-D3(BJ)": 2.89}, "dipole_e_Å": -0.98}}, "vibrations": {"method": "r²SCAN+rVV10, harmonic, with imaginary wavenumbers written as negative", "moving_atoms": "H2", "zero_point_energy_less_the_reactants_eV": 0.1, "wavenumbers_per_cm": [4261, 666, 324, 317, 288, 241]}, "positions_Å": "O84 5.43 -0.86 13.19; O85 2.66 -0.12 13.36; Zr105 4.30 -0.17 14.81; O108 3.52 -2.18 14.79; O110 5.80 1.47 14.74; O112 3.31 1.67 15.03; O115 6.03 -1.16 15.71; O118 2.22 -0.61 15.98; H133 4.49 0.23 17.39; H134 4.58 0.95 17.20"}, "reactions": [{"sort": "transfer of its hydrogen to the fragment's Cl", "equation": "MoOCl₄* + H₂ → MoHOCl₃* + HCl", "outcome": "All the structures that it had calculated, on any proposed path, were then linked to their near neighbours. The top that is given is the highest structure on the lowest such chain from the whole molecule to a product of this sort, perhaps at another site. A gap in it was bridged by driving the bonds in DFT. That product lies at about +1.0 eV in r²SCAN+rVV10, but the products that are given are the first search's. Any doubts or notes on a saddle or a path are the first search's.", "doubts": ["Its top is the highest structure on the lowest way through all that DFT's search calculated, and may be no true saddle.", "Where a top has no imaginary vibration, its softest one is taken as the reaction's.", "Some of these results are doubtful; see the notes after them."], "values": [{"quantity": "barrier, from the bound molecule to the approximate top", "eV": {"r²SCAN+rVV10": 1.3, "HSE06-D3(BJ)": 1.24, "optB88-vdW": 1.29, "rev-vdW-DF2": 1.22, "ωB97M-V": 1.54}, "agreement": "The slab's 5 methods with dispersion span 0.32 eV, or 25% of r²SCAN+rVV10's value."}, {"quantity": "energy of the approximate top, from the reactants apart", "eV": {"r²SCAN+rVV10": 1.12, "HSE06-D3(BJ)": 1.05, "optB88-vdW": 1.12, "rev-vdW-DF2": 1.08, "ωB97M-V": 1.33}, "agreement": "The slab's 5 methods with dispersion agree on the sign, and span 0.28 eV, or 25% of r²SCAN+rVV10's value."}, {"quantity": "reaction energy with all the products on the surface, from the reactants apart", "eV": {"r²SCAN+rVV10": 0.8, "HSE06-D3(BJ)": 0.62, "optB88-vdW": 0.81, "rev-vdW-DF2": 0.8, "ωB97M-V": 0.65}, "agreement": "The slab's 5 methods with dispersion agree on the sign, and span 0.19 eV, or 24% of r²SCAN+rVV10's value."}, {"quantity": "reaction energy with the by-product in the gas, from the reactants apart", "eV": {"r²SCAN+rVV10": 1.17, "HSE06-D3(BJ)": 1.03, "optB88-vdW": 1.2, "rev-vdW-DF2": 1.15, "ωB97M-V": 0.97}, "agreement": "The slab's 5 methods with dispersion agree on the sign, and span 0.23 eV, or 20% of r²SCAN+rVV10's value."}, {"quantity": "desorption energy of the by-product, which includes the surface's relaxation afterwards, with no barrier searched for", "eV": {"r²SCAN+rVV10": 0.37, "HSE06-D3(BJ)": 0.4, "optB88-vdW": 0.4, "rev-vdW-DF2": 0.35, "ωB97M-V": 0.32}, "agreement": "The slab's 5 methods with dispersion agree on the sign, and span 0.08 eV, or 22% of r²SCAN+rVV10's value."}], "notes": ["HSE06-D3(BJ)'s values are less sure, since the program warned of the approximate top (dispersion reference change)."], "states": [{"state": "the approximate top", "lengths_Å": {"H134–Cl128": 1.49, "Mo127–H133": 2.31, "H133–H134": 1.07, "Zr103–Cl128": 3.81, "Mo127–Cl128": 4.51}, "bonded_neighbours_Å": {"Zr103": "O82 2.00, O111 2.04, O86 2.17, O117 2.17, O107 2.36, O114 2.36, H133 2.09", "Mo127": "O119 1.67, O107 2.02, Cl130 2.28, Cl132 2.37, Cl131 2.41", "Cl128": "H134 1.49", "H133": "Zr103 2.09", "H134": "Cl128 1.49"}, "bader_charges_e": {"Zr103": 2.64, "Mo127": 2.25, "Cl128": -0.52, "H133": -0.47, "H134": 0.32}, "moments_muB": {"cell": 1.0, "Mo127": 0.79, "Cl130": 0.11}, "gap_eV": {"r²SCAN+rVV10": 1.72, "HSE06-D3(BJ)": 2.93}, "dipole_e_Å": -1.11}, {"state": "the path's end", "is": "a minimum", "energy_eV": 0.8, "lengths_Å": {"H134–Cl130": 1.31, "Mo127–H133": 1.69, "H133–H134": 3.54, "Mo127–Cl130": 5.18}, "bonded_neighbours_Å": {"Mo127": "O119 1.67, O107 2.08, H133 1.69, Cl132 2.36, Cl131 2.39, Cl128 2.84", "Cl130": "H134 1.31", "H133": "Mo127 1.69", "H134": "Cl130 1.31"}, "bader_charges_e": {"Mo127": 2.13, "Cl130": -0.37, "H133": -0.28, "H134": 0.36}, "moments_muB": {"cell": 1.0, "Mo127": 0.85}, "gap_eV": {"r²SCAN+rVV10": 2.01, "HSE06-D3(BJ)": 3.23}, "dipole_e_Å": -0.9}, {"state": "the surface after the step", "is": "a minimum", "lengths_Å": {"Mo127–H133": 1.69}, "bonded_neighbours_Å": {"Mo127": "O119 1.67, O107 2.08, H133 1.69, Cl132 2.36, Cl131 2.40, Cl128 2.83", "H133": "Mo127 1.69"}, "bader_charges_e": {"Mo127": 2.13, "H133": -0.28}, "moments_muB": {"cell": 1.0, "Mo127": 0.86}, "gap_eV": {"r²SCAN+rVV10": 2.02, "HSE06-D3(BJ)": 3.24}, "band_edges_from_the_vacuum_eV": {"r²SCAN+rVV10": {"highest_filled": -6.64, "lowest_empty": -4.62}, "HSE06-D3(BJ)": {"highest_filled": -7.46, "lowest_empty": -4.22}}, "dipole_e_Å": -0.89}], "positions_Å": {"the approximate top": "O82 -0.25 2.72 13.22; O86 -2.96 3.71 13.57; Zr103 -1.15 3.60 14.77; O107 -2.32 1.59 15.20; O111 0.11 5.20 14.73; O114 -2.41 5.52 15.32; O117 0.52 2.53 15.66; O119 -3.94 0.35 17.27; Mo127 -2.67 1.44 17.19; Cl128 -1.17 5.62 18.00; Cl130 -2.14 2.14 19.29; Cl131 -4.16 3.28 16.74; Cl132 -0.88 -0.12 17.15; H133 -1.43 3.36 16.83; H134 -1.28 4.27 17.36", "the surface after the step": "O82 -0.25 2.73 13.22; O86 -2.95 3.72 13.62; Zr103 -1.14 3.57 14.82; O107 -2.33 1.60 15.24; O111 0.10 5.21 14.75; O114 -2.43 5.56 15.39; O117 0.55 2.49 15.62; O119 -4.04 0.12 17.43; Mo127 -2.83 1.26 17.23; Cl128 -1.30 3.64 17.43; Cl131 -4.37 3.05 16.81; Cl132 -0.93 -0.15 17.21; H133 -2.47 1.66 18.84"}, "notes_on_the_results": {"doubts": ["Its top has no imaginary vibration among the atoms that were moved, so it's very flat, or needs more of the face to move."]}}, {"sort": "transfer of its hydrogen to the fragment's O", "equation": "MoOCl₄* + H₂ → MoHCl₄(OH)*", "reacting_bonds": {"where_the_path's_search_began": "at the grafted Mo, with the molecule's hydrogen going straight to the O", "bonds_to_form": ["H134–O119", "Mo127–H133"], "bonds_to_break": ["H133–H134"]}, "outcome": "One saddle was found on the path. The product has a lower form, which a learned potential found and DFT relaxed, and the way to it wasn't calculated. The reaction energy is that form's.", "values": [{"quantity": "barrier, from the bound molecule to the highest saddle", "eV": {"r²SCAN+rVV10": 2.27, "HSE06-D3(BJ)": 2.37, "optB88-vdW": 2.31, "rev-vdW-DF2": 2.21}, "agreement": "The slab's 4 methods with dispersion span 0.16 eV, or 7% of r²SCAN+rVV10's value."}, {"quantity": "energy of the highest saddle, from the reactants apart", "eV": {"r²SCAN+rVV10": 2.09, "HSE06-D3(BJ)": 2.18, "optB88-vdW": 2.14, "rev-vdW-DF2": 2.08}, "agreement": "The slab's 4 methods with dispersion agree on the sign, and span 0.10 eV, or 5% of r²SCAN+rVV10's value."}, {"quantity": "reaction energy with all the products on the surface, from the reactants apart", "eV": {"r²SCAN+rVV10": 0.61, "HSE06-D3(BJ)": 0.48, "optB88-vdW": 0.74, "rev-vdW-DF2": 0.69}, "agreement": "The slab's 4 methods with dispersion agree on the sign, and span 0.26 eV, or 43% of r²SCAN+rVV10's value."}], "states": [{"state": "the saddle", "is": "a saddle", "energy_eV": 2.09, "lengths_Å": {"H134–O119": 1.27, "Mo127–H133": 1.81, "H133–H134": 0.97}, "angles_deg": {"H133–H134–O119": 144, "H134–H133–Mo127": 77}, "imaginary_wavenumber_per_cm": 1315, "bonded_neighbours_Å": {"O119": "Mo127 1.91, Zr97 2.41", "Mo127": "H133 1.81, H134 1.86, O119 1.91, O107 2.09, Cl130 2.33, Cl132 2.36, Cl131 2.46, Cl128 2.53", "H133": "H134 0.97, Mo127 1.81", "H134": "H133 0.97, Mo127 1.86"}, "bader_charges_e": {"O119": -1.03, "Mo127": 2.18, "H133": -0.21, "H134": 0.37, "sum over the atoms from the gas": 0.17}, "moments_muB": {"cell": 1.0, "Mo127": 0.79}, "gap_eV": {"r²SCAN+rVV10": 0.82, "HSE06-D3(BJ)": 2.0}, "dipole_e_Å": -0.76, "other_bonds_since_the_reactants": "Zr97–O119 formed"}, {"state": "the settled product", "bonded_neighbours_Å": {"O119": "H134 0.97, Mo127 1.91", "Mo127": "H133 1.65, O119 1.91, O107 2.07, Cl130 2.28, Cl131 2.43, Cl132 2.50, Cl128 2.63", "H133": "Mo127 1.65", "H134": "O119 0.97"}, "bader_charges_e": {"O119": -1.11, "Mo127": 2.06, "H133": -0.11, "H134": 0.6}, "moments_muB": {"cell": 1.0, "Mo127": 0.82, "Cl130": 0.11}, "gap_eV": {"r²SCAN+rVV10": 1.16, "HSE06-D3(BJ)": 2.44}, "dipole_e_Å": -1.02}]}], "rates": {"about": "Rates are by transition-state theory, from each named method's energies on r²SCAN+rVV10's structures, with a value for each temperature. The spread is the range of the methods' logarithms. rev-vdW-DF2 and optB88-vdW are close kin, so their agreement shows little. Gases are ideal, with their translation, rigid rotation, symmetry number and spin. Calculated vibrations are r²SCAN+rVV10's harmonic ones, of the whole molecule and of the surface's light atoms that it engages. A small imaginary one counts as real, and any under 50 cm⁻¹ is raised to that. Estimated vibrations come from a rule of ours, which turns a gas's rigid motions into soft vibrations and is fitted to calculated ones, so their prefactors are only typical ones. On 919 calculated states, most of them outside that fit, it misses the free energy's thermal part by 12% on average (about 13-fold in a rate at 280 °C), and by far more with bulky ligands, so it's shifted to match a like calculated state where there is one. Where H₂ meets a precursor's fragment, the estimate for a top or an added product is instead the median of the like calculated ones, which misses those by 7% on average. Every site is taken to cover 0.2 nm², to match the calculated one, to ignore its neighbours and to trap each molecule that strikes it while it's empty. Desorption follows from that by detailed balance. “At once” marks a constant over kT/h, about 10¹³ s⁻¹, where this theory fails and no spread is given. A reaction's rate is how fast an unreacted site is converted for good, if that were its only reaction. A product can fall back until its by-product leaves, or until a further step uses it up, which is assumed to take a second. Only the time that a site spends unreacted is counted, so a rate can exceed that step's. The rate includes the wait for a molecule, so it can't exceed the collisions, and methods that all reach that limit may still differ on the barrier. Tunnelling, other conformers and a weakly bound molecule's free gliding are left out, so the spread isn't the whole error. These are single steps on an ideal face, and not rates of growth.", "celsius": [150, 250, 350, 450], "gas_pressure_Pa": 10, "log10_collisions_with_a_site_per_second": [5.3, 5.2, 5.2, 5.1], "the_whole_molecule": {"vibrations": "calculated", "entropy_of_adsorption_J_per_mol_K_at_250_C_and_1_bar": -101, "desorption": {"log10_rate_constant_per_second": {"r²SCAN+rVV10": ["at once", "at once", "at once", "at once"], "rev-vdW-DF2": ["at once", "at once", "at once", "at once"], "optB88-vdW": ["at once", "at once", "at once", "at once"], "HSE06-D3(BJ)": ["at once", "at once", "at once", "at once"], "ωB97M-V": ["at once", "at once", "at once", "at once"]}}, "log10_share_of_sites_taken_if_it_did_not_react": {"r²SCAN+rVV10": [-8.0, -8.2, -8.4, -8.5], "rev-vdW-DF2": [-8.6, -8.7, -8.8, -8.8], "optB88-vdW": [-8.2, -8.4, -8.6, -8.6], "HSE06-D3(BJ)": [-7.9, -8.2, -8.4, -8.5], "ωB97M-V": [-7.8, -8.1, -8.2, -8.4], "spread": [0.8, 0.6, 0.6, 0.4]}}, "reactions": [{"equation": "MoOCl₄* + H₂ → MoHOCl₃* + HCl", "note": "An approximate top stands in for its transition state, so its rate is rough.", "vibrations": "calculated", "over_its_transition_state_from_the_bound_molecule": {"log10_prefactor_per_second_at_250_C": 11.6, "arrhenius_activation_energy_eV_at_250_C": {"r²SCAN+rVV10": 1.21, "rev-vdW-DF2": 1.13, "optB88-vdW": 1.19, "HSE06-D3(BJ)": 1.15, "ωB97M-V": 1.44}, "log10_rate_constant_per_second": {"r²SCAN+rVV10": [-2.9, -0.1, 1.8, 3.1], "rev-vdW-DF2": [-1.9, 0.7, 2.4, 3.7], "optB88-vdW": [-2.6, 0.1, 1.9, 3.2], "HSE06-D3(BJ)": [-2.1, 0.5, 2.3, 3.5], "ωB97M-V": [-5.6, -2.3, -0.1, 1.5], "spread": [3.7, 3.0, 2.5, 2.2]}}, "log10_reverse_rate_constant_per_second": {"r²SCAN+rVV10": [8.6, 9.1, 9.5, 9.8], "rev-vdW-DF2": [9.0, 9.5, 9.8, 10.1], "optB88-vdW": [8.6, 9.1, 9.5, 9.8], "HSE06-D3(BJ)": [7.2, 8.0, 8.6, 9.0], "ωB97M-V": [4.2, 5.6, 6.6, 7.3], "spread": [4.8, 3.9, 3.2, 2.8]}, "desorption_of_its_by_product": {"log10_prefactor_per_second_at_250_C": 14.8, "arrhenius_activation_energy_eV_at_250_C": {"r²SCAN+rVV10": 0.3, "rev-vdW-DF2": 0.28, "optB88-vdW": 0.33, "HSE06-D3(BJ)": 0.33, "ωB97M-V": 0.25}, "log10_rate_constant_per_second": {"r²SCAN+rVV10": [11.1, 11.8, 12.3, 12.6], "rev-vdW-DF2": [11.5, 12.1, 12.5, 12.8], "optB88-vdW": [10.8, 11.6, 12.1, 12.4], "HSE06-D3(BJ)": [10.8, 11.5, 12.0, 12.4], "ωB97M-V": [11.8, 12.4, 12.7, 13.0], "spread": [1.0, 0.9, 0.7, 0.6]}}, "log10_chance_that_a_colliding_molecule_reacts_before_it_leaves": {"r²SCAN+rVV10": [-16.1, -13.5, -11.8, -10.5], "rev-vdW-DF2": [-15.7, -13.2, -11.5, -10.3], "optB88-vdW": [-16.1, -13.6, -11.8, -10.5], "HSE06-D3(BJ)": [-15.3, -12.9, -11.3, -10.1], "ωB97M-V": [-18.6, -15.6, -13.5, -12.0], "spread": [3.3, 2.7, 2.2, 1.9]}, "log10_rate_per_site_per_second_if_it_were_the_only_reaction": {"r²SCAN+rVV10": [-10.8, -8.3, -6.6, -5.4], "rev-vdW-DF2": [-10.4, -8.0, -6.3, -5.1], "optB88-vdW": [-10.9, -8.4, -6.6, -5.4], "HSE06-D3(BJ)": [-10.1, -7.7, -6.1, -4.9], "ωB97M-V": [-13.4, -10.4, -8.3, -6.9], "spread": [3.3, 2.7, 2.2, 2.0]}}, {"equation": "MoOCl₄* + H₂ → MoHCl₄(OH)*", "note": "By r²SCAN+rVV10 at 350 °C its product mostly falls back, so its rate rests on the assumed further step, and would be higher if that is quicker.", "vibrations": "calculated and estimated", "over_its_transition_state_from_the_bound_molecule": {"log10_prefactor_per_second_at_250_C": 11.8, "log10_rate_constant_per_second": {"r²SCAN+rVV10": [-14.8, -9.7, -6.3, -3.8], "rev-vdW-DF2": [-14.1, -9.2, -5.8, -3.4], "optB88-vdW": [-15.3, -10.1, -6.6, -4.0], "HSE06-D3(BJ)": [-16.0, -10.7, -7.1, -4.5], "spread": [1.9, 1.5, 1.3, 1.1]}}, "log10_rate_per_site_per_second_if_it_were_the_only_reaction": {"r²SCAN+rVV10": [-22.8, -18.2, -16.7, -15.9], "rev-vdW-DF2": [-22.7, -18.7, -17.4, -16.4], "optB88-vdW": [-23.5, -19.2, -17.7, -16.7], "HSE06-D3(BJ)": [-24.0, -18.9, -15.9, -14.9], "spread": [1.3, 1.0, 1.8, 1.8]}}]}, "notes_on_the_results": {"doubts": ["Every OH bridges two Zr, whereas half of those on the like face of HfO₂ are terminal, so the two differ in their sites as well as their cation.", "D3's coefficients for Mo switch near these structures, by a step of about 0.12 eV for each such atom, so HSE06-D3(BJ)'s values are less sure."]}, "run_times": ["r²SCAN+rVV10 relaxation, with the learned potential PET-MAD choosing the steps, 12 runs (132 to 134 atoms): 149 to 879 s each on 16 vCPUs (AMD EPYC, Intel Xeon).", "r²SCAN+rVV10 single point, with a search for lower electronic states, 21 runs (132 to 134 atoms): 113 to 436 s each on 16 vCPUs (AMD EPYC, Intel Xeon).", "r²SCAN+rVV10 relaxation of a molecule in the DFT code, with the learned potential PET-MAD choosing the steps, 3 runs (2 atoms): 13 to 28 s each on 8 vCPUs (AMD EPYC, Intel Xeon).", "r²SCAN+rVV10 single point of a molecule in the DFT code, with a search for lower electronic states, 3 runs (2 atoms): 13 to 29 s each on 8 vCPUs (AMD EPYC, Intel Xeon).", "search for the step's paths with the learned potential PET-MAD and D3(BJ), 2 runs (134 atoms): 2,673 to 3,114 s each on 16 vCPUs (Intel Xeon).", "first guesses at the step's saddles with the learned potential PET-MAD and D3(BJ), 2 runs (134 atoms): 281 to 309 s each on 16 vCPUs (Intel Xeon).", "searches for saddles and their ends with a learned potential, and not DFT, 6 runs (134 atoms): 13 to 107 s each on one shared H100.", "turning groups about their bonds, with no energies, 2 runs: 2 s each on 4 vCPUs (AMD EPYC).", "checks of the proposed structures with the learned potential PET-MAD and D3(BJ), 2 runs (134 atoms): 142 to 273 s each on 8 vCPUs (AMD EPYC, Intel Xeon).", "r²SCAN+rVV10 search for saddles and their ends in the DFT code, with the learned potential PET-MAD choosing the steps, 3 runs (134 atoms): 1,086 to 4,171 s each on 32 vCPUs (AMD EPYC, Intel Xeon).", "anneals by molecular dynamics, and relaxations with a learned potential, and not DFT, 3 runs (132 to 134 atoms): 15 to 56 s each on one shared H100.", "rev-vdW-DF2 single point of a molecule in the DFT code, with a search for lower electronic states, 3 runs (2 atoms): 10 to 20 s each on 8 vCPUs (AMD EPYC).", "optB88-vdW single point of a molecule in the DFT code, with a search for lower electronic states, 3 runs (2 atoms): 10 to 19 s each on 8 vCPUs (AMD EPYC).", "HSE06-D3(BJ) single point of a molecule in the DFT code, with a search for lower electronic states, 3 runs (2 atoms): 9 to 20 s each on 8 vCPUs (AMD EPYC).", "ωB97M-V single point of a molecule in the DFT code, with a search for lower electronic states, 3 runs (2 atoms): 25 to 37 s each on 8 vCPUs (AMD EPYC).", "rev-vdW-DF2 single point, with a search for lower electronic states, 3 runs (132 to 134 atoms): 76 to 137 s each on 16 vCPUs (AMD EPYC, Intel Xeon).", "optB88-vdW single point, with a search for lower electronic states, 3 runs (132 to 134 atoms): 80 to 199 s each on 16 vCPUs (AMD EPYC, Intel Xeon).", "HSE06-D3(BJ) single point, with a search for lower electronic states, 3 runs (132 to 134 atoms): 446 to 578 s each on 16 vCPUs (Intel Xeon).", "ωB97M-V single point, with a search for lower electronic states, 2 runs (132 to 134 atoms): 1,072 to 1,841 s each on 16 vCPUs (AMD EPYC, Intel Xeon).", "rev-vdW-DF2 single points on 4 structures in the DFT code, with a search for lower electronic states, 2 runs (134 atoms): 311 to 820 s each on 16 vCPUs (AMD EPYC, Intel Xeon).", "optB88-vdW single points on 4 structures in the DFT code, with a search for lower electronic states, 2 runs (134 atoms): 386 to 834 s each on 16 vCPUs (AMD EPYC, Intel Xeon).", "HSE06-D3(BJ) single points on 4 structures in the DFT code, with a search for lower electronic states, 2 runs (134 atoms): 1,140 to 1,522 s each on 16 vCPUs (AMD EPYC).", "ωB97M-V single points on 4 structures in the DFT code, with a search for lower electronic states, 2 runs (134 atoms): 5,329 to 5,832 s each on 16 vCPUs (AMD EPYC).", "rev-vdW-DF2 single points on 3 structures in the DFT code, with a search for lower electronic states (134 atoms): 419 s on 16 vCPUs (Intel Xeon).", "optB88-vdW single points on 3 structures in the DFT code, with a search for lower electronic states (134 atoms): 476 s on 16 vCPUs (Intel Xeon).", "HSE06-D3(BJ) single points on 3 structures in the DFT code, with a search for lower electronic states (134 atoms): 1,495 s on 16 vCPUs (AMD EPYC).", "r²SCAN+rVV10 search for saddles and their ends in the DFT code, with the learned potential PET-MAD choosing the steps, 3 runs (134 atoms): 2,838 to 18,519 s each on 16 vCPUs (Intel Xeon).", "r²SCAN+rVV10 force constants by finite differences in the DFT code, 9 runs (132 to 134 atoms): 228 to 2,996 s each on 16 vCPUs (AMD EPYC, Intel Xeon).", "r²SCAN+rVV10 force constants by finite differences in the DFT code, 2 runs (2 atoms): 25 to 26 s each on 8 vCPUs (AMD EPYC)."]}